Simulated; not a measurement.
{"formula": "LiMg2Pt5", "space_group": "I4/mmm", "property": "plasma frequency and Fermi velocity", "method": {"name": "r²SCAN", "program": "The DFT code and BoltzTraP2 26.3.1", "known_error": "In our tests on 28 metals, its plasma frequencies missed the measured ones by 13% in the median and were mostly too high, most of all in the magnets Fe and FeSn, at 1.7 and 2.6 times the measured."}, "notes": ["BoltzTraP2 interpolated the bands from 163 irreducible k-points. The sums over the Fermi surface are at 300 K, without spin–orbit coupling. The plasma frequency is Drude's, unscreened. All electrons are taken to have one mean free path λ, which isn't calculated. Correlations that make electrons heavier are left out."], "structure": {"cell": {"a": 5.59, "c": 7.627}, "sites": [["Li", "2a", 0, 0, 0], ["Mg", "4c", 0, 0.5, 0], ["Pt", "2b", 0, 0, 0.5], ["Pt", "8f", 0.25, 0.25, 0.25]], "relaxed_in": "r²SCAN", "starting_structure": "a calculated one from the Alexandria database"}, "values": {"plasma_frequency_eV": 5.61, "rms_fermi_velocity_1e5_m_per_s": 5.62, "resistivity_times_mean_free_path_1e-16_ohm_m2": 9.55, "lowest_plasma_frequency_eV": 5.18, "highest_plasma_frequency_eV": 5.82, "resistivity_times_mean_free_path_along_best_axis_1e-16_ohm_m2": 9.09, "resistivity_times_mean_free_path_along_worst_axis_1e-16_ohm_m2": 10.6}, "ground_state": {"method": "r²SCAN", "program": "dft", "energy_above_hull_meV_per_atom": 0, "magnetic_order": "none"}, "notes_on_the_results": {"notes": ["The plasma frequency is 5.82 eV in the ab plane and 5.18 along c, with a root mean square of 5.61. On their own k-mesh, these sums have 0.57 states per eV and atom at the Fermi level.", "The resistivity times λ is 9.09 × 10⁻¹⁶ Ω m² in the ab plane and 10.6 along c, with a harmonic mean of 9.55."]}, "run_times": {"this_property": ["r²SCAN single point with band energies, 2 runs (8 atoms, 7×7×7 k-mesh): 14 s (bands at 66 k-points) and 17 s (bands at 163 k-points) on 4 vCPUs (Intel Xeon).", "r²SCAN single point with band energies (8 atoms, 7×7×7 k-mesh, bands at 320 k-points): 12 s on 16 vCPUs (Intel Xeon).", "BoltzTraP2, band interpolation and Boltzmann transport, 2 runs (8 atoms, 7 bands): 11 s (66 irreducible k-points) and 14 s (163 irreducible k-points) on 4 vCPUs (Intel Xeon).", "Together these used 6.9 vCPU-minutes."]}}